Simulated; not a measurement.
{"material": "amorphous Ge₃₂Te₄₇Se₂₁", "family": "selector and phase-change alloys", "design": {"base": "Te", "second": "Se", "second_percent": 21, "third": "Ge", "third_percent": 32, "fourth": null, "fourth_percent": 0}, "nominal_atomic_percent": {"Ge": 32.0, "Se": 21.0, "Te": 47.0}, "method": "One cell of this glass, which learned potentials quenched from the melt and DFT then relaxed. One cell's values scatter about the glass's. The melts were cooled under a load, which was chosen to bring six trial glasses near their measured densities. So fast a quench leaves more disorder than a real glass has, and the composition may really crystallise or unmix. VASP then calculated the cells in r²SCAN+rVV10 at one k-point, without spin. A cell counts as relaxed if no force is over 0.15 eV/Å. A learned potential proposes how the ions follow a strain or a field, and directions in which it slides are pinned. That can leave one cell's modulus a fifth too high. The moduli are Voigt's averages, an upper bound. Neighbours are counted within 0.4 Å of the sum of their covalent radii but not across four-membered rings, and their means are over the atoms. The mean bond length averages each kind of bond's median. The formation energy is from the elements' crystals and molecules, whose runs had their own cutoff and k-meshes, with no correction. The electrons' responses are plain r²SCAN's. The spectrum is of independent electrons on a finer mesh, with the empty bands raised by HSE06's shift. Tauc's line is fitted where α is 100,000 to 400,000 per cm. The index is at 1550 nm, from that spectrum alone. The index leaves out the defects' absorption, below the Tauc gap or under 0.25 eV in r²SCAN. A nearly gapless cell's index can be a fifth from the others'.", "check_against_measurements": {"summary": "Against measurements on chalcogenide films and glasses, this method's mean error, and its root-mean-square error in a change, were: density 3% low and 4% (32 cases, and 1 with no value); Young's modulus 14% low and 20% (32 cases); index 7% high and 11% (18 cases); dielectric constant κ 4% high and 24% (8 cases, and 2 with no value); Tauc gap 22% low and 29% (27 cases). Over amorphous materials of all sorts, they were 1% high and 2% for 50 bond lengths, and 1% high and 13% for 53 coordination numbers. Between like materials the Tauc gap did no better than predicting no change. There were too few cases to judge dielectric constant κ. No formation energy or thermal conductivity was compared.", "properties": {"density": {"bar": "met", "least_change_taken_as_resolved": "10%"}, "Young's modulus": {"bar": "missed, with an error in a change of 20%, against a bar of 13% and 44% for predicting no change", "least_change_taken_as_resolved": "22%"}, "refractive index": {"bar": "missed, with an error in a change of 11%, against a bar of 3.5% and 22% for predicting no change", "least_change_taken_as_resolved": "13%"}, "mean bond length": {"bar": "missed, with an error in a change of 2.7% among films, against a bar of 2% and 22% for predicting no change", "least_change_taken_as_resolved": "4%"}, "mean coordination number": {"bar": "missed, with an error in a change of 13% (15% among films), against a bar of 10% and 69% for predicting no change", "least_change_taken_as_resolved": "17%"}}, "failed": {"Tauc gap, between like materials": "an error in a change of 29%, against a bar of 9% and 24% for predicting no change"}}, "atoms_in_the_cell": {"Ge": 32, "Se": 21, "Te": 47}, "density_g_per_cm3": 5.064, "mean_coordination": 2.72, "mean_bond_length_angstrom": 2.597, "formation_energy_ev_per_atom": -0.002, "failures": ["It gave no elastic constants. The learned potential, which proposes the ions' moves, kept sliding into other minima."], "structure_from_the_learned_potential": {"cubic_cell_side_angstrom": 14.817, "positions_angstrom": {"Ge": [[7.358, 9.796, 2.958], [2.071, 5.094, 5.147], [4.444, 5.441, 1.584], [13.105, 4.358, 6.806], [8.72, 7.681, 8.122], [1.025, 11.484, 3.663], [12.526, 6.727, 13.275], [9.036, 6.397, 2.649], [2.498, 12.673, 13.849], [6.723, 0.91, 12.341], [10.381, 4.398, 3.33], [1.293, 5.098, 8.398], [11.138, 13.439, 2.931], [9.535, 4.118, 6.713], [5.697, 4.884, 13.015], [9.514, 13.331, 13.98], [13.105, 12.533, 0.26], [5.965, 1.025, 5.318], [2.241, 12.397, 1.567], [13.035, 11.841, 6.516], [6.343, 14.639, 8.699], [13.897, 4.026, 12.526], [0.312, 6.033, 1.514], [5.823, 8.046, 10.101], [0.662, 12.012, 12.341], [0.64, 9.349, 9.992], [9.801, 9.023, 0.592], [9.364, 8.83, 10.86], [7.365, 12.415, 11.483], [9.444, 1.497, 1.196], [3.811, 11.352, 10.53], [4.57, 12.147, 4.436]], "Se": [[9.858, 12.148, 11.976], [10.757, 11.956, 0.847], [0.518, 9.656, 12.485], [14.777, 2.717, 10.741], [6.389, 7.864, 7.782], [11.124, 3.116, 1.496], [9.1, 14.663, 2.893], [3.659, 7.8, 13.653], [4.301, 11.424, 12.897], [11.399, 2.813, 7.482], [9.038, 6.554, 0.278], [8.82, 3.192, 4.622], [3.67, 9.024, 9.941], [10.495, 0.67, 13.996], [4.52, 11.969, 2.049], [7.541, 10.25, 0.629], [11.626, 4.751, 12.275], [8.029, 0.02, 10.472], [9.252, 6.569, 10.163], [7.134, 9.314, 11.685], [13.852, 2.678, 14.492]], "Te": [[10.289, 6.607, 6.373], [7.059, 2.601, 1.001], [9.726, 8.785, 3.554], [6.939, 13.737, 14.154], [2.495, 7.554, 1.116], [13.291, 0.562, 5.442], [0.235, 6.351, 12.624], [3.683, 3.827, 14.255], [13.721, 6.149, 8.606], [3.85, 14.348, 5.682], [12.754, 12.81, 8.967], [7.142, 11.71, 4.748], [13.647, 10.117, 3.228], [5.797, 0.856, 2.736], [5.395, 8.132, 3.531], [6.091, 7.098, 14.398], [10.733, 12.162, 5.221], [0.736, 3.181, 6.586], [2.765, 10.44, 5.35], [7.913, 14.677, 6.603], [2.895, 0.425, 14.167], [0.354, 13.247, 5.62], [2.198, 4.08, 10.637], [5.626, 12.09, 8.779], [6.83, 5.796, 3.893], [11.313, 9.067, 12.659], [0.766, 6.996, 3.983], [4.51, 1.713, 9.073], [3.087, 6.48, 7.121], [7.839, 3.341, 12.648], [13.634, 9.335, 6.829], [12.663, 5.175, 4.331], [13.355, 13.46, 12.665], [13.806, 0.539, 8.199], [9.465, 10.144, 8.576], [12.56, 6.601, 1.118], [3.449, 3.54, 3.657], [12.849, 9.586, 9.532], [7.601, 3.601, 8.323], [5.508, 3.4, 6.416], [5.188, 5.521, 10.516], [1.385, 12.2, 9.801], [13.555, 14.312, 2.19], [4.289, 0.247, 11.47], [1.859, 0.124, 2.016], [0.79, 3.423, 1.394], [14.153, 10.131, 0.494]]}}, "structure_relaxed_by_dft": {"cubic_cell_side_angstrom": 14.847, "positions_angstrom": {"Ge": [[7.35, 9.785, 3.111], [2.151, 5.046, 5.113], [4.314, 5.841, 1.467], [13.12, 4.257, 6.87], [8.76, 7.493, 8.142], [1.048, 11.376, 3.708], [12.421, 6.629, 13.356], [9.006, 6.433, 2.93], [2.612, 12.561, 13.879], [6.662, 0.868, 12.397], [10.387, 4.397, 3.406], [1.249, 5.223, 8.494], [11.025, 13.697, 2.82], [9.545, 3.968, 6.806], [5.79, 5.154, 13.012], [9.634, 13.425, 13.953], [13.215, 12.952, 0.289], [5.898, 1.022, 5.253], [2.144, 12.209, 1.547], [13.059, 11.801, 6.366], [6.425, 14.579, 8.713], [13.937, 4.001, 12.563], [0.31, 6.114, 1.526], [5.856, 8.032, 10.027], [0.653, 11.93, 12.502], [0.779, 9.389, 9.839], [9.794, 8.957, 0.869], [9.408, 8.57, 10.93], [7.604, 12.448, 11.459], [9.347, 1.62, 1.05], [3.874, 11.383, 10.446], [4.54, 12.2, 4.452]], "Se": [[10.09, 12.167, 12.033], [10.906, 12.135, 0.827], [0.349, 9.592, 12.303], [0.023, 2.724, 10.778], [6.454, 7.815, 7.711], [11.09, 3.161, 1.52], [8.886, 14.75, 2.674], [3.301, 8.065, 13.449], [4.498, 11.508, 12.819], [11.449, 2.679, 7.544], [8.742, 6.67, 0.595], [8.888, 3.076, 4.689], [3.697, 9.01, 9.91], [10.491, 0.788, 13.913], [4.5, 11.984, 2.084], [7.693, 10.372, 0.849], [11.588, 4.593, 12.447], [8.12, 14.787, 10.438], [9.208, 6.324, 10.195], [7.194, 9.135, 11.708], [13.949, 2.769, 14.628]], "Te": [[10.395, 6.44, 6.44], [7.03, 2.758, 0.648], [9.709, 8.828, 3.852], [7.046, 13.429, 14.074], [2.292, 7.862, 0.981], [13.366, 0.562, 5.769], [0.088, 6.398, 12.576], [3.85, 3.982, 14.251], [13.622, 6.115, 8.636], [3.795, 14.378, 5.706], [12.867, 12.429, 8.946], [7.082, 11.753, 4.849], [13.744, 9.966, 3.368], [5.679, 1.049, 2.674], [5.426, 7.996, 3.533], [5.671, 7.462, 14.398], [10.764, 12.366, 5.078], [0.751, 3.253, 6.741], [2.821, 10.416, 5.392], [7.896, 14.767, 6.552], [2.84, 0.337, 14.058], [0.372, 13.235, 5.591], [2.186, 4.155, 10.719], [5.676, 12.04, 8.648], [6.895, 5.738, 4.266], [11.103, 8.924, 12.926], [0.848, 7.017, 3.975], [4.549, 1.532, 9.19], [2.99, 6.579, 7.134], [8.086, 4.007, 12.962], [13.496, 9.259, 6.241], [12.757, 4.991, 4.379], [13.618, 13.781, 12.708], [13.986, 0.439, 8.407], [9.636, 9.896, 8.663], [12.639, 6.814, 1.143], [3.632, 3.4, 3.776], [13.027, 9.564, 9.308], [7.577, 3.491, 8.38], [5.44, 3.374, 6.413], [5.181, 5.538, 10.507], [1.386, 12.134, 9.818], [13.427, 14.723, 2.234], [4.294, 14.653, 11.377], [1.638, 14.805, 1.794], [0.94, 3.529, 1.371], [14.541, 10.77, 0.398]]}}, "run_times": ["melt and quench on a learned NEP in LAMMPS, and an anneal on PET-MAD-S 1.6, 6 runs (100 atoms): 1,175 to 1,638 s each on 4 vCPUs (AMD EPYC).", "r²SCAN+rVV10 relaxation in VASP, 6 runs (100 atoms): 725 to 1,711 s each on 16 vCPUs (AMD EPYC, Intel Xeon).", "r²SCAN response to a field in VASP, 4 runs (100 atoms): 2,017 to 3,045 s each on 16 vCPUs (AMD EPYC, Intel Xeon).", "r²SCAN+rVV10 force constants in VASP, 4 runs (100 atoms): 736 to 929 s each on 16 vCPUs (AMD EPYC).", "r²SCAN+rVV10 elastic constants in VASP, 5 runs (100 atoms): 1,238 to 1,936 s each on 16 vCPUs (AMD EPYC).", "HSE06 levels in VASP, 4 runs (100 atoms): 181 to 525 s each on 16 vCPUs (AMD EPYC, Intel Xeon).", "r²SCAN optical spectrum in VASP, 4 runs (100 atoms): 535 to 750 s each on 16 vCPUs (AMD EPYC, Intel Xeon).", "r²SCAN+rVV10 elastic constants in VASP, with no result: 385 s on 16 vCPUs (AMD EPYC)."]}